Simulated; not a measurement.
{"subject": "Segregation of Cu as an interstitial to the (11-22) twin boundary of TaN (WC type)", "series": ["Guests as interstitials at the (11-22) twin boundary of TaN (WC type), in which the guest changes", "Cu as an interstitial at the grain boundaries of TaN (WC type), in which the boundary changes"], "method": "Plane-wave PAW r²SCAN, at a cutoff of 510 eV, with no spin–orbit coupling, zero-point energy or entropy. The periodic cell has 208 sites and one guest for every 0.84 nm² of the boundary, 9.7 Å from its images. Its size is fixed, and its second boundary, whose atoms are held, is 14.3 Å away. The learned potential PET-MAD proposed forms at the boundary from 66 starts. r²SCAN relaxed 4 of those forms, mostly the likeliest to be lowest. The perfect crystal, in a cell of 128 sites, was searched likewise. Throughout, the perfect crystal included, the guest is an added atom. It may prefer another sort of site, which isn't compared here. A guest beside a vacancy wasn't tried, and a large one may lie lower there. Relaxations ran to 0.015 eV/Å, looser than the program's default, on 4 k-points with a Gaussian smearing of 0.25 eV. Each energy is a single point on 24 k-points, at a smearing of 0.15 eV, with a search for lower electronic states, extrapolated to no smearing. In those the program solves a few k-points and interpolates to the rest, which isn't its default, and the search's trials take a coarser mesh. The other cells' meshes are about as dense. The other methods are such single points on r²SCAN's lowest structures, scaled to their own volume of TaN: PBEsol (480 eV, lengths × 0.9954) and RPBE (480 eV, lengths × 1.0098). Neighbours are an element's atoms up to 1.25 times as far as its nearest. A segregation energy is a form's energy less that of the guest's lowest form in the perfect crystal, so a negative one means that the boundary binds it. The perfect crystal's lowest form was also relaxed in r²SCAN in a cell of 432 sites. That changes its lowest energy by -0.13 eV in r²SCAN, and the segregation energies count from there. PBEsol and RPBE take r²SCAN's change. Whether the guest would dissolve or precipitate isn't tested.", "known_errors": "In our tests on 6 cases in conducting compounds, twice the area moved the lowest segregation energy by 0.03 eV on average (3% of the mean size, and at most 0.05 eV), and the change in the work of separation by 0.02 eV on average (2% of the mean size, and at most 0.03 eV). Harder searches on other potentials found a form over 0.05 eV lower, in the bulk or at the boundary, in 1 of 20 random cases, and on the faces in 1 of 20. The wider cells were of NiAl, RuAl and TiN, the searches were in those, ZrN and TaN, and neither had a silicide or an antisite. An added guest in a conducting compound has many forms. ", "lab_check": "Too few measurements could be compared to pass or fail our segregation energies in conducting compounds. Against the only one, a loosely measured free energy in NiAl, r²SCAN bound the guest too strongly, by 438% of the measured size.", "clean_boundary": {"method": "r²SCAN", "crystal": "WC type", "disorientation_deg": 103.69, "energy_J_m2": 2.874, "excess_volume_A": 0.91, "work_of_separation_J_m2": 3.83, "roomiest_hole_radius_A": 2.39, "roomiest_hole_radius_in_the_bulk_A": 1.84, "repeat_in_coincidence_cells": 1, "found_by": "A search of 1,150 trials on interatomic potentials, ranked by the learned PET-MAD, varied the grains' slide, the boundary's number of atoms and its repeat, at the crystal's composition. r²SCAN relaxed the lowest candidates, and this is the lowest of those that ended soundly, or the simplest that ties with it."}, "in_the_perfect_crystal": [{"form": "interstitial", "r²SCAN": {"nearest_site_of_the_clean_cell_A": 1.69, "guest_to_neighbours_A": {"N": [1.86, 1.86, 1.86], "Ta": [2.36, 2.36, 2.36, 2.36, 2.36, 2.36]}, "guest_Voronoi_volume_A3": 8.2, "largest_move_of_the_host_A": 0.16, "guest_Bader_charge_e": -0.23}}], "at_the_boundary": [{"form": "interstitial, 0.4 Å from the plane", "such_places_per_nm2": 9.55, "r²SCAN": {"nearest_site_of_the_clean_cell_A": 1.88, "guest_to_neighbours_A": {"N": [1.93, 2.39], "Ta": [2.48, 2.54, 2.58, 2.59, 2.71, 2.94]}, "guest_Voronoi_volume_A3": 14.7, "largest_move_of_the_host_A": 0.11, "guest_Bader_charge_e": -0.42, "segregation_energy_eV": -7.62}}, {"form": "interstitial, 0.4 Å from the plane", "such_places_per_nm2": 9.55, "r²SCAN": {"nearest_site_of_the_clean_cell_A": 1.79, "guest_to_neighbours_A": {"N": [1.88], "Ta": [2.49, 2.6, 2.65, 2.69, 3.06, 3.1]}, "guest_Voronoi_volume_A3": 15.0, "largest_move_of_the_host_A": 1.82, "guest_Bader_charge_e": -0.23, "segregation_energy_eV": -7.04}}], "lowest_form": {"segregation_energy_eV": {"r²SCAN": -7.62, "PBEsol": -7.5, "RPBE": -7.26}, "agreement": "The methods agree on the sign. In r²SCAN, PBEsol and RPBE the boundary binds the guest. They span 0.36 eV, or 5% of the largest."}, "cohesion": {"method": "The cell is parted at the weakest cut that was found for the clean boundary (others may be as weak) by 13 Å of vacuum, with a dipole correction, and relaxed. The change in the work of separation is the guest's energy on the faces less that in its lowest form at the boundary (Rice and Wang's measure), so a positive one strengthens it and a negative one embrittles it. This is ideal brittle parting, with no plasticity, and it matters only as far as the guest gathers there. r²SCAN relaxed 5 of the potential's forms on the faces.", "lab_check": "Too few measurements could be compared to pass or fail our changes to cohesion in conducting compounds. r²SCAN had the right sign for 0 of 2 guests that mechanical tests find to strengthen NiAl's boundaries, or for 2 of 2 with the guest left where the cut finds it. No other compound was checked.", "doubts": ["Some of these results are doubtful; see the notes after them."], "with_the_guest_in_its_lowest_form_on_or_just_under_either_face": {"form": "added, 0.7 Å beyond the outermost plane of a face that ends in N and Ta", "r²SCAN": {"guest_to_neighbours_A": {"N": [2.1, 2.15], "Ta": [2.69, 2.72, 2.74, 2.88]}, "largest_move_of_the_host_A": 0.14, "guest_Bader_charge_e": -0.11, "change_in_work_function_eV": 0.41, "segregation_energy_eV": -7.44}, "change_in_work_of_separation_eV_per_guest": {"r²SCAN": 0.19, "PBEsol": 0.2, "RPBE": 0.01}, "at_this_coverage": {"r²SCAN": {"J_m2": 0.04, "percent_of_the_clean_work": 0.9}}, "agreement": "In r²SCAN and PBEsol it raises the work of separation of the boundary. In RPBE the value is within 0.05 eV of zero. They span 0.19 eV, or 95% of the largest."}, "with_the_guest_left_where_that_cut_finds_it": "the same form", "notes_on_the_results": {"doubts": ["In r²SCAN, on the faces, the final single point has forces of up to 0.32 eV/Å, so the form may lie somewhat lower.", "In r²SCAN, on the faces, the cell without the guest is magnetic, which may be an artefact."]}}, "structure": {"about": "The lowest form at the boundary, relaxed in r²SCAN, in Å, from the guest outwards. The boundary is normal to z.", "cell": [[5.086, 8.233, 0.0], [-5.086, 8.233, 0.0], [0.0, 0.0, 28.573]], "atoms": "Cu 0.00 0.00 0.00; N -0.76 0.14 1.77; N 1.89 1.33 0.64; Ta 1.59 1.26 -1.43; Ta -0.88 0.08 -2.39; Ta -2.37 -0.86 0.56; Ta 0.12 -2.02 1.61; Ta 0.11 2.19 1.60; Ta 2.75 -0.87 0.57; N 2.50 -0.75 -1.47; N -2.70 -0.76 -1.46; N -0.02 -1.91 -2.54; N 1.80 -0.92 2.63; N -0.01 2.21 -2.53; N 1.87 -2.85 0.66; N -3.24 1.29 0.64; Ta 1.51 -2.91 -1.37; Ta 0.12 0.07 3.68; Ta -2.43 1.15 2.64; Ta 2.66 1.14 2.64; Ta 1.65 -0.91 -3.44; Ta -3.59 1.20 -1.39; Ta -2.31 3.26 0.58; N -0.72 -1.99 3.67; N -3.29 -0.91 2.62; N -0.72 2.14 3.67; Ta 2.80 3.26 0.58; N -3.24 -2.82 0.65; N 2.51 1.16 -3.44; N -0.76 -3.99 1.74; N 2.46 3.38 -1.46; N -2.59 1.15 -3.41; N -0.05 0.08 -4.47; N -2.64 3.37 -1.44; N 1.81 3.21 2.62; N 4.32 0.13 1.72; Ta -2.42 -2.98 2.64; N -0.75 4.26 1.74; Ta -0.87 -4.02 -2.38; Ta 2.67 -2.98 2.64; Ta 4.22 0.09 -2.39; Ta -0.87 4.20 -2.37; Ta -3.45 -0.91 -3.44; Ta -0.89 -1.99 -4.47; Ta 1.65 3.22 -3.45; Ta -0.88 2.13 -4.46; N 1.81 1.09 4.70; N 2.50 -2.97 -3.41; N -2.58 -2.96 -3.42; Ta -2.43 -0.97 4.70; Ta 0.11 -4.06 3.67; Ta 2.65 -0.97 4.70; Ta 0.11 4.19 3.67; Ta 1.51 5.31 -1.38; N -0.73 0.04 5.73; N -3.28 1.09 4.70; Ta 1.66 1.09 -5.50; N 1.81 -3.03 4.70; N 1.81 -5.03 2.62; N -0.05 -4.04 -4.46; Ta 0.12 -2.03 5.73; Ta 0.12 2.09 5.73; N 2.50 -0.97 -5.50; N -0.06 4.19 -4.46; N -2.59 -0.96 -5.50; Ta -2.43 3.14 4.70; Ta -4.98 0.07 3.66; Ta 2.65 3.14 4.70; Ta 0.10 -6.10 1.58; Ta 1.65 -5.03 -3.44; Ta 0.09 6.25 1.58; Ta 1.66 -3.03 -5.50; N -0.02 -6.01 -2.54; Ta -3.43 1.09 -5.50; Ta -0.89 0.04 -6.52; N 5.03 0.08 -4.47; N -0.03 6.32 -2.54; N 2.50 3.15 -5.50; N -0.04 -2.02 -6.53; N -2.59 3.15 -5.50; N -0.04 2.10 -6.52; N 1.81 -1.01 6.76; N -0.73 -4.08 5.73; N -0.73 4.15 5.73; N -0.72 -6.11 3.66; N 4.35 0.04 5.72; N 1.81 5.21 4.70; Ta -2.43 1.05 6.75; N -0.73 6.25 3.67; Ta 2.66 1.05 6.75; N -3.27 -1.01 6.75; Ta -0.88 -6.10 -4.47; N 1.81 3.10 6.75; Ta -0.88 6.24 -4.46; Ta -0.89 -4.08 -6.53; Ta 1.66 5.21 -5.50; Ta 4.20 0.04 -6.52; Ta 0.12 0.00 7.78; Ta -0.89 4.15 -6.52; Ta 1.65 -1.01 -7.55; Ta -2.43 -3.07 6.75; Ta 2.66 -3.07 6.75; N 2.50 1.05 -7.55; N -2.59 1.05 -7.55; N -0.73 2.05 7.78; N -0.73 -2.06 7.78; Ta 1.65 3.11 -7.55; Ta -3.43 -1.01 -7.55; Ta 0.12 -6.14 5.72; Ta 0.12 6.21 5.73; N 2.50 -3.07 -7.55; N -2.58 -3.07 -7.55; N -0.04 0.00 -8.58; N 1.81 -5.13 6.76; Ta 0.12 4.12 7.78; Ta 0.12 -4.12 7.78; Ta -0.89 -2.06 -8.58; Ta -0.89 2.06 -8.58; N -0.04 -6.13 -6.53; N -0.04 6.21 -6.53; N 1.81 1.00 8.81; Ta -2.43 -1.05 8.81; Ta -4.97 0.00 7.78; Ta 2.66 -1.05 8.81; Ta 1.65 -5.13 -7.55; N -3.27 1.00 8.81; N 1.81 -3.11 8.81; N -0.04 4.12 -8.58; N -0.04 -4.12 -8.58; Ta -2.43 3.06 8.81; Ta 2.66 3.06 8.81; Ta 1.66 1.01 -9.61; N -0.71 -0.04 9.84; N 5.04 0.00 -8.58; N -0.73 6.17 7.78; N -0.73 -6.18 7.78; N 2.50 -1.05 -9.61; N -2.59 -1.05 -9.61; Ta 0.11 2.03 9.84; Ta 0.11 -2.09 9.84; Ta 1.66 -3.11 -9.61; Ta -3.43 1.01 -9.61; N 1.81 5.12 8.81; N 2.50 3.06 -9.61; N -2.59 3.06 -9.61; Ta -0.89 -6.17 -8.58; Ta -0.89 6.18 -8.58; Ta -0.89 -0.03 -10.64; N -0.71 4.08 9.84; N -0.71 -4.16 9.84; N 4.37 -0.04 9.84; N -0.06 2.02 -10.64; N -0.06 -2.10 -10.64; Ta 1.66 5.13 -9.61; N 1.81 -1.12 10.89; Ta -2.41 0.95 10.86; Ta 2.67 0.95 10.86; N -3.27 -1.12 10.89; Ta -0.89 4.08 -10.64; N 1.82 3.00 10.89; Ta 4.20 -0.03 -10.64; Ta -0.89 -4.15 -10.64; Ta -2.41 -3.17 10.86; Ta 0.11 6.14 9.84; Ta 2.67 -3.17 10.86; Ta 0.11 -6.21 9.84; Ta 1.64 -1.11 -11.66; Ta 0.10 -0.05 11.92; N -0.75 1.95 11.77; N 2.50 0.94 -11.69; N -0.75 -2.17 11.77; N -2.59 0.94 -11.69; Ta 1.64 3.01 -11.66; Ta -3.44 -1.11 -11.66; N 1.82 -5.23 10.89; N -0.06 6.14 -10.64; N -0.06 -6.21 -10.64; N 2.50 -3.17 -11.69; N -2.59 -3.17 -11.69; N -0.02 -0.11 -12.57; Ta 0.10 4.07 11.92; Ta 0.10 -4.17 11.92; Ta 1.64 -5.22 -11.66; Ta -0.88 2.01 -12.72; Ta -4.98 -0.05 11.92; Ta -0.88 -2.11 -12.72; N 1.87 0.78 12.84; Ta -2.28 -1.16 12.91; N -0.02 4.00 -12.57; N -0.75 6.06 11.77; N -0.02 -4.23 -12.57; Ta 2.80 -1.16 12.91; N -3.22 0.78 12.84; N -0.75 -6.29 11.77; N 1.87 -3.34 12.84; Ta -2.28 2.96 12.91; Ta 2.80 2.96 12.91; Ta 1.51 0.90 -13.71; N 1.87 4.90 12.84; N 2.45 -1.28 -13.64; N -2.64 -1.28 -13.64; Ta -0.88 6.13 -12.72; N 2.45 2.84 -13.64; Ta 1.51 -3.22 -13.71; N -2.64 2.84 -13.64; Ta -0.88 -6.22 -12.72; Ta -3.58 0.90 -13.71; Ta 1.51 5.01 -13.71; N -0.02 8.12 -12.57"}, "run_times": ["relaxations with the learned potential PET-MAD, which propose the guest's sites, 4 runs (128 to 208 atoms): 238 to 834 s each on 16 vCPUs (AMD EPYC).", "r²SCAN relaxation, 3 runs (128 to 129 atoms): 194 to 352 s each on 8 vCPUs (AMD EPYC, Intel Xeon).", "r²SCAN single point, with a search for lower electronic states, in the DFT code, 2 runs (128 to 129 atoms): 39 to 44 s each on one H200.", "PBEsol stresses of the perfect crystal, for its lattice, in the DFT code (2 atoms): 7 s on 16 vCPUs (AMD EPYC).", "PBEsol single point, with a search for lower electronic states, in the DFT code, 5 runs (129 to 209 atoms): 32 to 83 s each on one H100.", "PBEsol single point, with a search for lower electronic states, in the DFT code (128 atoms): 30 s on one H200.", "RPBE stresses of the perfect crystal, for its lattice, in the DFT code (2 atoms): 10 s on 16 vCPUs (AMD EPYC).", "RPBE single point, with a search for lower electronic states, in the DFT code, 5 runs (129 to 209 atoms): 26 to 174 s each on one H100.", "RPBE single point, with a search for lower electronic states, in the DFT code (128 atoms): 25 s on one H200.", "r²SCAN relaxation, in which at least one calculation stopped for want of memory, 3 runs: 297 to 787 s each on 8 vCPUs (AMD EPYC, AMD EPYC 9755, Intel Xeon).", "r²SCAN relaxation, 6 runs (208 to 209 atoms): 459 to 1,910 s each on 16 vCPUs (AMD EPYC, Intel Xeon).", "r²SCAN single point, with a search for lower electronic states, in the DFT code, in which at least one calculation stopped for want of memory (208 atoms): 21,180 s on 16 vCPUs (AMD EPYC).", "r²SCAN single point, with a search for lower electronic states, in the DFT code, 8 runs (129 to 433 atoms): 50 to 508 s each on one H100.", "r²SCAN relaxation, 9 runs (208 to 433 atoms): 16 to 62 s each on one H100.", "r²SCAN single point, with a search for lower electronic states, in the DFT code (128 atoms): 491 s on 16 vCPUs (AMD EPYC)."]}